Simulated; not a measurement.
{"formula": "SrMgSbF", "space_group": "P4/nmm", "property": "point defect", "of": {"defect": "Co on Mg's site"}, "method": {"name": "r²SCAN supercell at one k-point, searched from several starting structures in PBEsol, relaxed in VASP, given its energies by single points in our DFT code, corrected for its size, and set against HSE06's band edges", "program": "VASP 6.6.1 for the supercells' structures, with our DFT code for their energies, our DFT code for the band edges and the permittivity, and pydefect 0.10.1 for the correction", "known_error": "Twenty-nine levels of Ti to Cu, nearly all in tetrahedral semiconductors, were 0.2 eV from measured ones on average, but both in gaps of over 3.5 eV were 0.8 too high; formation energies were 0.5 eV off for Schottky and Frenkel pairs, nearly all in halides, and a like calculation of neutral oxygen vacancies was 0.8 eV off. All those tests but the oxygen vacancies' had VASP's energies for the supercells, and not our DFT code's. The cells weren't relaxed again in our DFT code, which would usually change the energies only slightly. A capture's relaxation and emission peak are more sensitive to that."}, "notes": ["Charges from +3 to −3 were calculated, in a supercell of 48 atoms whose images lie 10.0 Å apart. There, at one mean-value k-point, away from Γ, VASP relaxed 35 defect structures with PBEsol, and then, with r²SCAN, the best at each charge that the defect held. A relaxation stops, often at its first step in the second functional, once it is predicted to gain under 4 meV more in the first or 8 meV in the second, and that gain is counted. One that runs out of steps may have up to 50 meV left. The size correction (after Kumagai and Oba) uses a static permittivity of 14.8 to 15.7 by axis.", "Where Co has a partly filled d or f shell, its levels are less sure, since r²SCAN misplaces such a shell.", "F₂ is taken as no richer than at 1000 K and 1 bar, and all else is at 0 K.", "The remaining notes are on the crystal's structure and ground state.", "The gap in r²SCAN is typically 20 to 30% too narrow, by our tests.", "With spin–orbit coupling a gap in r²SCAN is usually too narrow, so it needn't be nearer the real one than the gap without."], "caution": "Some of these results are doubtful; see the notes after them.", "values": {"host_band_gap_eV": 1.69, "stable_charges": [0, -1], "further_charges_may_be_stable": true, "transition_levels": [{"charges": "0/-1", "above_valence_band_eV": 0.97, "below_conduction_band_eV": 0.71}], "formation_energy_with_fermi_level_at_valence_band_top_eV": {"+3": 1.61, "+2": 1.05, "0": 0.76, "-1": 1.73, "-2": 4.03}, "formation_energy_with_fermi_level_in_mid_gap_eV": 0.76, "growth_for_these_energies": {"favours_the_defect": "most", "chemical_potentials_from_elements_at_0_K_eV": {"Co": 0.0, "Mg": -1.09}, "in_equilibrium_with": ["the phases into which the crystal would decompose, in its place", "elemental Co", "solid SrMg₂Sb₂ from the Materials Project", "solid CoSb₃ from the Materials Project", "solid SrSb (structure by analogy)"]}, "unpaired_electrons": {"0": 3, "-1": 2}, "capture_of_a_carrier": {"charge_before": -1, "captures": "hole", "zero_phonon_line_eV": 0.97, "relaxation_energy_eV": 0.36, "mean_phonon_energy_meV": 20, "huang_rhys_factor": 17.5, "classical_barrier_to_nonradiative_capture_eV": 0.27, "emission_peak_if_radiative_eV": 0.62, "emission_width_at_300_K_eV": 0.33}}, "structure": {"origin_choice": 2, "cell": {"a": 4.467, "c": 9.442}, "sites": [["Sr", "2c", 0.25, 0.25, 0.3725], ["Mg", "2a", 0.75, 0.25, 0], ["Sb", "2c", 0.25, 0.25, 0.8121], ["F", "2b", 0.75, 0.25, 0.5]], "relaxed_in": "r²SCAN", "starting_structure": "a calculated one from the Alexandria database"}, "ground_state": {"method": "r²SCAN", "program": "our DFT code", "energy_above_hull_meV_per_atom": 24, "magnetic_order": "none"}, "notes_on_the_results": {"notes": ["Aligned by the mean electrostatic potential, HSE06's valence-band top lies 0.20 eV below r²SCAN's, and its conduction-band bottom 0.03 eV below r²SCAN's, whose gap is 1.52 eV with the supercell's settings. These values leave out spin–orbit coupling, which narrows the ground state's gap by 0.17 eV. Unless it is said below, a deep level stays put while those edges move, so its depth changes by that edge's shift.", "The formation energies and levels are from single points in our DFT code with r²SCAN, at the same k-point, on the structures that VASP relaxed: the perfect cell's and the defect's at charges of +3, +2, +1, 0, −1, −2 and −3. The elements' energies are our DFT code's too, as the chemical potentials are. The structures, the spins, the orbitals that decide which states count and the relaxation that follows a capture are VASP's. So are r²SCAN's own gap and band edges above.", "No positive state was found to be stable in the gap (though the crossing (+2/0) lies only 0.15 eV inside the valence band).", "At a charge of 0, with three unpaired electrons and 90% of the atoms' spin on one Co, it has 4 Sb at 2.72 to 2.77 Å and 4 Mg at 3.09 Å, where Mg had 4 Sb at 2.85 Å and 4 Mg at 3.16 Å. At a charge of −1, with two unpaired electrons and 98% of the atoms' spin on one Co, it has 4 Sb at 2.74 to 2.90 Å and 4 Mg at 2.99 to 3.06 Å, where Mg had 4 Sb at 2.85 Å and 4 Mg at 3.16 Å.", "These energies put the crystal 24 meV per atom above its competing phases of other formulas, which is within the functional's error, so it is taken as level with them, which narrows the chemical potentials' range or fixes them.", "At a charge of −1 the defect can capture a hole from the valence-band top, which frees 0.97 eV. The atoms then move, by 2.7 amu^½ Å in mass-weighted distance, and give 0.36 eV to phonons, so the emission peaks at 0.62 eV. Of that relaxation, 0.17 eV is the correction for the cell's size, mostly for the ions' polarisation beyond it. The motion and its forces are only those within the cell. By the forces that set off that motion, the phonons' mean energy is 20 meV, and so the Huang–Rhys factor is 17. That makes the band 0.20 eV wide at half its height in the cold, and 0.33 eV at 300 K. The two states' parabolas cross 0.27 eV up, which is the classical barrier to capture without light. Any error in HSE06's gap passes into these energies. Stiff modes rule the phonons' mean energy, so the Huang–Rhys factor is a lower bound. This isn't the light of a transition within Co's own d or f shells, which wasn't calculated. In our tests in GaN, this method's emission peaks were 0.15 to 0.9 eV too low.", "These further numbers aren't settled. A state at a charge of +1 isn't counted, since a carrier is too loosely held for this method to be trusted on its energy. If it is counted, then by r²SCAN's own states, at +3, +2, +1, 0, −1, −2 and −3, (+1/0) lies 0.01 eV above the valence-band top. A carrier in a wide orbital is counted from its band edge there, and moves with it from r²SCAN to HSE06. The energy of so spread a hole depends on the cell. At its one k-point, the perfect crystal's highest filled level lies 0.06 eV below the valence-band top.", "With the Fermi level at the valence-band top, the formation energy is 6.66 eV at a charge of −3. By these runs that charge is never stable, and in a larger cell the defect may not keep it.", "At a charge of +3 and +2, where it isn't stable, the last carriers may be the band's own, which only so small a cell holds near the defect. Only the nearest neighbours are listed, so longer bonds may be left out."]}, "run_times": {"this_property": ["Our DFT code, HSE06 single point with band energies (8 atoms, 75 k-points, bands at 3 k-points): 37 s on 16 vCPUs (AMD EPYC).", "Our DFT code, r²SCAN single point with band energies (8 atoms, 147 k-points, bands at 4 k-points): 7 s on 4 vCPUs (AMD EPYC).", "Our DFT code, r²SCAN DFPT Γ-point phonons, permittivity and Born charges with their ground state (8 atoms, 72 k-points, 200-point k-mesh for the density and further k-points of its own for the field's response): 53 s on 16 vCPUs (AMD EPYC).", "pydefect, finite-size charge corrections, 43 runs: 2 to 3 s each on 4 vCPUs, summing to 98 s.", "Our DFT code, r²SCAN single point, 8 runs (48 atoms, 1 k-point): from 30 s to 2.8 min (spin-polarised, charged cell) on 4 vCPUs (Intel Xeon), summing to 11 min.", "Its runs, timed or not, include those on the perfect crystal, and any on an element, but not those behind its hull of competing phases."]}}